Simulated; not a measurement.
{"property": "adsorption energy", "adsorbate": "benzotriazole", "adsorbate_name": "benzotriazole", "adsorbate_formula": "C6H5N3", "surface": "bare β-Mo₂N(001)", "series": ["Adsorption of aromatic rings on bare β-Mo₂N(001), changing the ring", "Adsorption of benzotriazole on the bare (100) faces of cubic nitrides and carbides, changing the compound"], "definition": "The energy of the slab with one adsorbate, less those of the relaxed clean slab and the free adsorbate, so that a negative one means binding. It has no zero-point, thermal or spin–orbit term.", "method": "Plane-wave PAW DFT, with a dipole correction and Gaussian smearing of 0.2 eV, extrapolated to none. r²SCAN+rVV10 relaxed the slabs at a cutoff of 570 eV with a shifted 2×2 mesh, and their energies are single points with a Γ-centred 3×3 mesh. rev-vdW-DF2 and vdW-DF2 each relaxed the lowest structure and its references again, with no search of its own (so a looser form may be lower in it) and with the slab scaled to its own lattice, at 510 eV (570 for vdW-DF2). The free adsorbate is in a box, at Γ with 0.01 eV of smearing, relaxed from a conformer that the learned potential OrbMol chose. The DFT code's cutoffs are the middle of a smooth edge, and its single points have its search for lower electronic states. The slab's runs have no spin, though r²SCAN+rVV10 would lower the clean one's free energy at this smearing by 0.04 eV by making it magnetic, which is probably an artefact.", "slab": "The slab was cut from the bulk crystal, with 4 atomic layers. The lowest 2 are held at the bulk's places. The best arrangements from annealing with the learned potential PET-MAD-S were at most 0.01 eV lower in DFT. Its cell has 64 Mo and 32 N, and one adsorbate on one side, which is 0.69 per nm².", "search": "The learned potential PET-MAD with D3 and another learned potential proposed poses from 240 starts and 64 further moves. DFT took a few steps in 10 trials, and went on to relax 2. The search was for the whole molecule, and didn't look for its reactions, whose products may lie much lower. Starts were put in contact, so a barrier may lie between the gas and a structure here.", "known_errors": "Against 5 measured energies of small molecules on RuO₂, IrO₂ and TiN, r²SCAN+rVV10 failed our check. It missed them by 0.47 eV on average (41% of their mean), mostly binding too strongly. The other methods' errors in the energies were 31% in rev-vdW-DF2, 17% in vdW-DF2 and 36% in RPBE. Against the RPA on its own structures, on Cu, Ru, Mo and TiN, r²SCAN+rVV10 bound molecules more strongly by 0.42 eV on average (44%, in 38 cases), and atoms and radicals by 0.45 eV (12%, in 17). rev-vdW-DF2 did so by 21% and 13%. In 70 random cases, two searches that were at least as thorough as this one differed by over 0.05 eV in five (by up to 1.2 eV, or about 50%), and in a sixth only one of them found a minimum with the molecule whole. So a lower structure is missed in a few per cent or more. In 25 cases, 1.3 to 2 times the area moved the energy by 0.02 eV on average (1%), and 0.19 at most. On ten metallic faces two more held layers moved CO's and O's energies by 0.06 eV on average (2%), and by 0.13 at most.", "notes": ["The energies here count from a higher, metastable form."], "adsorption_energy_eV": {"r²SCAN+rVV10": -3.2, "rev-vdW-DF2": -2.81, "vdW-DF2": null}, "why_null": {"vdW-DF2": "It didn't keep this form in that functional. 3 of its N are each bonded to 1 Mo of the surface; 2 of its C are each bonded to 1 Mo of the surface. It has rearranged. Within the adsorbate 1 N–N bond opened."}, "agreement": "The 2 functionals agree on the sign. They span 0.39 eV, or 12% of r²SCAN+rVV10's value.", "log10_of_the_desorption_rate_per_s": {"about": "Only an estimate, which takes the binding energy for the barrier. Its prefactor of 1e16 per second is assumed, and could be off by two or three powers of ten. Each 0.1 eV of error in the energy is about another, and r²SCAN+rVV10 mostly binds too strongly, so the true rate is probably higher, and may lie outside the range. A reaction may come first.", "150 °C": {"r²SCAN+rVV10": -22, "range_over_the_functionals": [-22, -17]}, "300 °C": {"r²SCAN+rVV10": -12, "range_over_the_functionals": [-12, -9]}}, "in_r²SCAN+rVV10": {"geometry": {"about": "A bond here is a distance within 0.4 Å of the sum of two covalent radii, or 0.3 Å with H.", "binding": "3 of its N are each bonded to 1 Mo of the surface; 4 of its C are each bonded to 1 Mo of the surface.", "bonds_to_the_surface": {"adsorbate N (which had bonds to 1 C and 1 N) to surface Mo (which had 3 N among its neighbours)": {"ang": [2.17], "bond_index_ICOBI": [0.45]}, "adsorbate C (which had bonds to 2 C and 1 H) to surface Mo (which had 2 N among its neighbours)": {"ang": [2.27, 2.43], "bond_index_ICOBI": [0.44, 0.29]}, "adsorbate C (which had bonds to 2 C and 1 H) to surface Mo (which had 3 N among its neighbours)": {"ang": [2.28, 2.31], "bond_index_ICOBI": [0.42, 0.38]}, "adsorbate N (which had bonds to 1 C, 1 H and 1 N) to surface Mo (which had 2 N among its neighbours)": {"ang": [2.27], "bond_index_ICOBI": [0.36]}, "adsorbate N (which had bonds to 2 N) to surface Mo (which had 3 N among its neighbours)": {"ang": [2.29], "bond_index_ICOBI": [0.4]}}, "height_of_its_lowest_C_over_the_outermost_Mo_and_N_ang": 1.84, "its_most_changed_bonds_free_and_adsorbed_ang": {"N–N": [[1.359, 1.512], [1.288, 1.351]], "C–N": [[1.358, 1.436], [1.376, 1.382]], "C–C": [[1.382, 1.448], [1.38, 1.435], [1.409, 1.46], [1.396, 1.444]]}, "largest_move_in_the_slab_but_for_H_ang": {"N": 0.43}, "shortest_distance_to_its_periodic_images_ang": 6.52}, "parts_of_the_energy_eV": {"straining_the_slab": 0.81, "straining_the_adsorbate": 2.03, "joining_the_two_in_those_shapes": -6.04}, "rVV10's_term_within_the_whole_eV": -0.87, "bader_charges_e": {"net_on_the_adsorbate's_atoms": -1.38, "at_its_closest_bonds_before_and_after": {"adsorbate N (which had bonds to 1 C and 1 N)": [-0.53, -0.74], "adsorbate N (which had bonds to 1 C, 1 H and 1 N)": [-0.84, -0.84], "adsorbate N (which had bonds to 2 N)": [-0.05, -0.3], "surface Mo (which had 3 N among its neighbours)": [0.94, 1.2]}}, "dipole_of_the_free_adsorbate_debye": 4.06, "work_function_clean_and_covered_eV": [3.79, 3.64], "d_band_centre_of_the_clean_site_from_the_fermi_level_eV": {"Mo": -0.35}, "other_relaxed_structures": [{"binding": "5 of its C are each bonded to 1 Mo of the surface.", "closest_bonds": ["adsorbate C (which had bonds to 2 C and 1 H) to surface Mo (which had 2 N among its neighbours), 2.24 Å", "adsorbate C (which had bonds to 2 C and 1 H) to surface Mo (which had 2 N among its neighbours), 2.26 Å"], "energy_from_the_same_zero_eV": -2.62}], "structure": {"about": "In Å, from the slab's nearest atom, with z along the outward normal.", "cell_ang": [[12.014, 0.0, 0.0], [0.0, 12.014, 0.0], [0.0, 0.0, 27.0]], "adsorbate": ["C -0.81 -4.26 1.89", "C -2.27 -4.20 1.97", "C -2.94 -2.94 2.22", "C -2.09 -1.78 2.37", "N -2.45 -0.44 2.00", "N -1.14 0.32 1.96", "N -0.16 -0.62 2.07", "C -0.72 -1.86 2.31", "C -0.01 -3.10 2.10", "H -0.35 -5.23 2.16", "H -2.78 -5.11 2.29", "H -3.93 -2.96 2.66", "H -3.05 0.07 2.64", "H 1.01 -3.20 2.47"], "nearest_atoms_of_the_slab": ["Mo 0.00 0.00 0.00", "Mo -0.07 -3.20 -0.16", "Mo -2.97 -0.19 -0.19", "Mo -3.06 -3.34 -0.02", "Mo -0.09 -6.07 -0.09", "N -1.53 -1.68 -0.21", "Mo -3.03 -6.16 -0.17", "N -4.66 -4.72 0.21", "N 1.57 -4.70 0.12", "N -4.55 1.35 0.22", "N 1.53 1.41 0.25", "Mo 3.01 -3.13 -0.11", "N -1.55 -7.68 0.22", "Mo -0.04 2.89 -0.17", "Mo -6.06 -3.15 -0.19", "Mo -3.08 2.83 -0.10", "Mo -1.57 -4.69 -1.90", "Mo 2.98 -0.15 -0.17"]}}, "as_the_other_functionals_relaxed_it": {"rev-vdW-DF2": {"lattice_longer_by_percent": 0.3, "bond_from_its_N_to_Mo_ang": 2.17}}, "orbital_levels_from_the_vacuum_eV": {"about": "An empty level within 1.2 eV of the vacuum is left out.", "r²SCAN+rVV10": {"free_adsorbate": {"highest_filled": -6.32, "lowest_empty": -2.14}}}, "runs_below": "They are those on the slab with its adsorbate, and any that ran out of memory. The references' had like inputs, and are left out with their warnings. The first steps were stopped after six on purpose, which the DFT code can call a failure.", "run_times": ["relaxations with a learned potential, and not DFT (110 atoms): 27 s on one shared H100.", "search for poses with the learned potential PET-MAD-S 1.6.0 and D3 (110 atoms): 1,353 s on 16 vCPUs (AMD EPYC).", "r²SCAN+rVV10 first steps from several poses in the DFT code, 3 runs (110 atoms): 531 to 1,258 s each on 8 vCPUs (AMD EPYC).", "r²SCAN+rVV10 relaxation, 2 runs (110 atoms): 498 to 584 s each on 8 vCPUs (AMD EPYC).", "r²SCAN+rVV10 single point, 2 runs (110 atoms): 288 to 1,520 s each on 16 vCPUs (AMD EPYC, Intel Xeon).", "rev-vdW-DF2 relaxation (110 atoms): 247 s on 8 vCPUs (AMD EPYC).", "rev-vdW-DF2 single point (110 atoms): 259 s on 16 vCPUs (Intel Xeon).", "vdW-DF2 relaxation (110 atoms): 1,394 s on 8 vCPUs (Intel Xeon).", "vdW-DF2 single point (110 atoms): 162 s on 16 vCPUs (Intel Xeon)."]}